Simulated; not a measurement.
{"formula": "Nb2Ir2InSb", "space_group": "I-42d", "property": "Pockels effect", "method": {"name": "r²SCAN perturbation theory for χ⁽²⁾, the Raman tensors, the Born charges and the vibrations at Γ, in a clamped cell at 0 K and at low optical frequency", "program": "The DFT code, with our own scripts for combining those by Veithen, Gonze and Ghosez's formula", "known_error": "The error of these figures isn't known, since our tests against measurement counted no such run."}, "notes": ["The values leave out spin–orbit coupling.", "The remaining notes are on the crystal's structure and ground state.", "In an intermetallic compound, boride, carbide or silicide of a transition metal, the gap in r²SCAN can be too wide as well as too narrow."], "caution": "Some of these results are doubtful; see the notes after them.", "structure": {"cell": {"a": 6.198, "c": 12.418}, "sites": [["Nb", "8c", 0, 0, 0.2465], ["Ir", "8d", 0.2589, 0.25, 0.125], ["In", "4a", 0, 0, 0], ["Sb", "4b", 0, 0, 0.5]], "relaxed_in": "r²SCAN", "starting_structure": "a calculated one from the Open Quantum Materials Database"}, "values": {"largest_r_pm_per_V": null, "largest_n3r_pm_per_V": null, "largest_n3r_over_the_permittivity_along_the_field_pm_per_V": null}, "ground_state": {"method": "r²SCAN", "program": "dft", "energy_above_hull_meV_per_atom": 0, "magnetic_order": "none"}, "notes_on_the_results": {"notes": ["This run failed a check, so its figures are only in these notes, as calculated, and aren't given as values. In r²SCAN the least direct gap is only 0.54 eV, under our limit of 0.7 eV, below which a response of third order depends strongly on the gap, and may not be converged.", "The electrons' response keeps r²SCAN's own gap, which is about 0.5 eV on its k-mesh, though a mesh can miss the band edges. The cell is clamped, as above its acoustic resonances, so the part that a piezoelectric strain adds is left out.", "r in pm/V, with its electrons' and its ions' parts in brackets, and x, y and z along a, b and c: r₄₁ = +2.95 (+2.02, +0.93), r₆₃ = +2.91 (+1.99, +0.92), and symmetry gives the rest.", "The largest coefficient for any polarisation of the light and direction of the field is 3.39 pm/V, for light polarised at θ = 54° from z and φ = 45° from x, and a field at θ = 56° from z and φ = 45° from x. The clamped permittivity along that field is 30.7.", "Of that coefficient, taken as positive, the electrons give +2.32 pm/V and the ions +1.07. The ions' largest parts come from the vibrations at 192 cm⁻¹ (+0.58 pm/V, with its kinetic energy 48% on Ir and 39% on Nb), 192 cm⁻¹ (+0.31 pm/V, with 49% on Nb and 43% on Ir) and 186 cm⁻¹ (+0.13 pm/V, with 40% on Nb, 31% on In and 26% on Sb).", "The electrons' refractive index n at low frequency is 4.527 for light polarised across c and 4.488 along it. A field E changes the refractive index n by −n³rE/2.", "The product n³r reaches 312 pm/V, for about the same light and field as r.", "The ratio of n³r to the clamped permittivity along the field reaches 10.1 pm/V, for about the same light and field as r."]}, "run_times": {"this_property": ["r²SCAN DFPT Raman tensors and χ⁽²⁾ with their ground state (12 atoms, 4×4×4 k-mesh, 7×7×7 k-mesh for the density and further k-points of its own for the field's response): 6.2 min on 16 vCPUs (AMD EPYC).", "r²SCAN DFPT Γ-point phonons, permittivity and Born charges with their ground state (12 atoms, 144 k-points, further k-points of its own for the field's response): 1.7 min on 16 vCPUs (AMD EPYC).", "Together these used 2.1 vCPU-hours."]}}